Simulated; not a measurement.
{"formula": "K2Tb2ZrS6", "space_group": "C2/m", "property": "band gap", "method": {"name": "HSE06, without phonons or spin–orbit coupling", "program": "our DFT code", "known_error": "In our tests on six semiconductors with 4f electrons in the core, HSE06's gap was narrower than the measured one, mostly an edge of absorption, by 0.35 eV on average and by up to 0.6."}, "notes": ["Real 4f levels can lie within the gap, and absorb light below it.", "Coordinates of k are in the reciprocal axes of the conventional cell.", "The remaining notes are on the crystal's structure and ground state.", "Tb is calculated as trivalent, with its 4f electrons held in the core, so their moment and levels are left out. Its PAW file is pslibrary's, regenerated with an added f projector that was set by agreement with VASP."], "values": {"band_gap_eV": 2.78, "gap_type": "indirect", "valence_top_at": "Γ", "conduction_bottom_at": "zone-boundary point k = (0, 1, 0)", "least_direct_gap_eV": 3.1, "least_direct_gap_at": "zone-boundary point k = (0, 1, 0)"}, "structure": {"cell": {"a": 6.803, "b": 11.691, "c": 7.74, "beta": 107.39}, "sites": [["K", "4g", 0, 0.1704, 0], ["Tb", "4h", 0, 0.3337, 0.5], ["Zr", "2c", 0, 0, 0.5], ["S", "4i", 0.2472, 0, 0.3026], ["S", "8j", 0.2259, 0.1585, 0.6984]], "relaxed_in": "r²SCAN+rVV10", "starting_structure": "a calculated one from the Alexandria database"}, "ground_state": {"method": "r²SCAN+rVV10", "program": "our DFT code", "energy_above_hull_meV_per_atom": 0, "band_gap_eV": 2.2, "magnetic_order_without_4f_moments": "none"}, "run_times": {"this_property": ["Our DFT code, HSE06 single point with band energies (11 atoms, 36 k-points, bands at 3 k-points): 1.7 min on 16 vCPUs (Intel Xeon)."]}}